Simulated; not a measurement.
{"formula": "Mg3Ni2Pd", "space_group": "P4/mmm", "property": "optical response and colour of a metal", "method": {"name": "r²SCAN", "program": "dft", "known_error": "In our tests on 21 metals, its reflectance near 633 nm missed the measured one by 4 percentage points in the median, but by 19 to 28 in copper, TiN and AuAl₂, and in an earlier test by 38 in VN."}, "notes": ["The spectrum is that of independent particles, without local fields or spin–orbit coupling. The free electrons' damping isn't calculated, but taken as 0.1 eV. The transitions between bands are smeared by 0.1 eV, and their lifetimes, which would smooth peaks and dips, are left out.", "A reflectance is a flat surface's at normal incidence, and the colour is that of its mirror reflection in daylight. They and ε are means over polarisations. The film is free-standing and has that mean ε, and the sunlight is AM1.5G. The sphere is far smaller than the wavelength, and a value for a range is a mean over photon energy. The dip is the lowest clear local minimum from 390 to 750 nm, and its place is only rough.", "These are the figures of the magnetic order that is given, and can change much with that order. The plasma energy and colour can be far off if the moments are false.", "The lowest plasmon is taken as the first energy at which ε₁ rises through zero with an ε₂ under 2, or under 5 if that zero is sharp. The strongest peak of energy loss can lie far higher. Over 8 eV ε₁ often grazes zero, so the plasmon can be many eV wide, and another zero could have counted. Its energy hasn't been tested against measurement."], "caution": "The crystal's structure or ground state is in some doubt; see the notes after the results.", "structure": {"cell": {"a": 3.063, "c": 9.211}, "sites": [["Mg", "1a", 0, 0, 0], ["Mg", "2g", 0, 0, 0.3235], ["Ni", "2h", 0.5, 0.5, 0.1599], ["Pd", "1d", 0.5, 0.5, 0.5]], "relaxed_in": "r²SCAN", "starting_structure": "a calculated one from the Alexandria database"}, "values": {"unscreened_plasma_energy_of_free_electrons_eV": 5.97, "polarisation_of_plasmon_and_onset": "none, as they are those of the mean ε", "lowest_plasmon_eV": 14.36, "interband_onset_eV": null, "reflectance_percent": {"450 nm": 50, "550 nm": 54, "633 nm": 62, "650 nm": 64}, "permittivity_at_633_nm": {"ε1": -7.9, "ε2": 11}, "dip_in_reflectance": {"wavelength_nm": 480, "reflectance_percent": 50}, "interband_ε2": {"0.5 eV": 58, "0.75 eV": 31, "1 eV": 23, "1.25 eV": 19, "1.5 eV": 15, "2 eV": 10, "3 eV": 11, "5 eV": 3.6}, "plasmonic_quality_−ε1/ε2_at_633_nm": 0.72, "colour_CIELAB": {"L*": 79, "a*": 5, "b*": 4, "C*": 6}, "sunlight_absorbed_by_an_opaque_piece_percent": 32, "daylight_through_a_10_nm_film_percent": 37, "width_of_hyperbolic_range_eV": 0.0, "absorption_of_a_small_sphere_in_water_um2_per_um3": {"400 to 700 nm": 23, "700 to 1350 nm": 4.9}, "mean_interband_ε2_from_800_to_2500_nm": 26}, "ground_state": {"method": "r²SCAN", "program": "dft", "energy_above_hull_meV_per_atom": 54, "magnetic_order": "ferromagnetic"}, "notes_on_the_results": {"notes": ["The free electrons' plasma energy is 5.97 eV (6.0 across c and 5.9 along c). The mean ε₁ first rises through zero at 8.29 eV, but with an ε₂ of 2.3 that is too damped to count as a plasmon. With such a loss a zero counts only if its width is under a fifth of its energy, and this one's width is more than that energy. The lowest zero that is sharp, or has little loss, is the plasmon at 14.36 eV.", "The mean ε₂ of the transitions between bands is already over 1 at 0.3 eV, the lowest energy that is looked at, so no onset is given. A clear window, in which it stays under 1 just above the plasmon, is looked for only where the plasmon lies under 5 eV.", "At 633 nm, depending on the polarisation, it reflects 65% across c and 58% along c, a contrast of 6 points by the unrounded values.", "The absorption of a small sphere of it in water has no strong, clear peak between 0.5 and 5 eV, but rises to 139 μm² per μm³ by 5 eV. The sphere's plasmon needs ε₁ near −3.5 and a small ε₂.", "The remaining notes are on the crystal's structure and ground state.", "DFT often gives a metal weak moments that the real one lacks, so this one's may not be real."]}, "run_times": {"this_property": ["r²SCAN single point with independent-particle optics (6 atoms, 1,024 k-points, 88 bands, k·p interpolation between the k-points, spin-polarised): 2.3 min on 4 vCPUs (AMD EPYC)."]}}